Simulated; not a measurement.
{"formula": "HgIn2Te4", "space_group": "I-4", "property": "relaxed structure and ground state", "method": {"name": "PBEsol", "program": "dft", "in_general": "The crystal is relaxed with density functional theory in a plane-wave PAW code, using PBEsol, a GGA functional, with spin. DFT starts from a learned potential's guess (PET-MAD or PET-OMat) where that lies near the starting structure, and from the starting structure too where the guess goes far. A few collinear magnetic orders are tried wherever a moment survives, and the relaxation keeps the starting symmetry unless such an order lowers it. All this is at 0 K, for perfectly ordered crystals, without zero-point energy, spin–orbit coupling, a Hubbard U or long-range dispersion forces.", "caveats": ["Spin–orbit coupling, which is left out, may narrow or close this gap. In our tests on 257 tellurides, pooled over methods from PBE and r²SCAN to hybrids and G₀W₀, it took 0.2 eV off the gap in the median, and up to 0.6.", "Two orderings of Hg and In have been reported. This is the one in I-4, and the one in I-42m is calculated apart."]}, "values": {"volume_Å3_per_atom": 34.39, "density_g_per_cm3": 6.49, "formation_energy_eV_per_atom": -0.257, "band_gap_eV": 0.5, "least_direct_gap_eV": 0.5, "magnetic_order": "none"}, "structure": {"cell": {"a": 6.232, "c": 12.398}, "sites": [["Hg", "2a", 0, 0, 0], ["In", "2b", 0, 0, 0.5], ["In", "2c", 0, 0.5, 0.25], ["Te", "8g", 0.2188, 0.2783, 0.6398]], "relaxed_in": "PBEsol", "starting_structure": "a measured one from the Crystallography Open Database", "before_relaxation": {"space_group": "I-4", "cell": {"a": 6.186, "c": 12.37}, "sites": [["Hg", "2a", 0, 0, 0], ["In", "2b", 0, 0, 0.5], ["In", "2c", 0, 0.5, 0.25], ["Te", "8g", 0.23, 0.27, 0.635]]}}, "measured": ["Measured at an unlisted temperature: a = 6.186 Å and c = 12.370 Å (Hahn et al., Zeitschrift für anorganische und allgemeine Chemie 279, 241, 1955; COD 1537380). The relaxed volume is 1.7% larger. In the measured cell, the relaxed fractional coordinates put every atom within 0.11 Å of its measured place."], "notes_on_the_results": {"notes": ["Relaxed HgIn₂Te₄: space group I-4, 7 atoms in the primitive cell, 34.39 Å³ per atom, 6.49 g/cm³", "Neighbours: Hg has 4 Te at 2.83 Å [HgTe₄ tetrahedron, angles 104 to 112°]. In1 has 4 Te at 2.81 Å [InTe₄ tetrahedron, angles 104 to 112°]. In2 has 4 Te at 2.82 Å [InTe₄ tetrahedron, angles 104 to 122°]. Te has 2 In at 2.81 and 2.82 Å and 1 Hg at 2.83 Å.", "Formation energy: −0.257 eV per atom, from solid Hg (space group R-3m), tetragonal In (space group I4/mmm) and trigonal Te (space group P3_121).", "Magnetism: no moments survive from a start with parallel spins.", "Band gap (PBEsol): 0.50 eV, direct, at Γ. Spin–orbit coupling, which is left out, may narrow or close this gap. In our tests on 257 tellurides, pooled over methods from PBE and r²SCAN to hybrids and G₀W₀, it took 0.2 eV off the gap in the median, and up to 0.6."]}, "run_times": {"this_calculation": ["PBEsol single point, 3 runs (7 atoms): from 8 s (144 k-points) to 16 s (6×6×6 k-mesh) on 4 vCPUs (AMD EPYC), summing to 33 s.", "PBEsol relaxation (7 atoms, 75 k-points, 7 steps): 24 s on 4 vCPUs (AMD EPYC).", "PBEsol single point with band energies, 2 runs (7 atoms, 5×5×5 k-mesh): 13 s (bands at 3 k-points) and 15 s (bands at 80 k-points) on 4 vCPUs (AMD EPYC).", "Together these used 5.7 vCPU-minutes."]}}